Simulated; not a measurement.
{"fragment": "PtCp", "formula": "PtC5H5", "abbreviations": {"Cp": "cyclopentadienyl, C5H5"}, "face": "Pt(111)", "about": "Part of a network of reactions for the thermal atomic layer deposition of Pt on itself. The slab was cut from the crystal at rev-vdW-DF2's lattice (a = 3.954 Å), and is 6.8 Å thick, with its lowest 50% of atoms held. In rev-vdW-DF2's tests of this slab with Cl, CO and an adatom, a finer k-mesh than the energies' moved an energy of adsorption by up to 0.02 eV (1.5%), a wider cell (where the site was the same) by 0.03 eV (1.7%), and more held layers by 0.04 eV (2.7%), where the percentages are of those energies' mean size.", "method": "Plane-wave PAW DFT. rev-vdW-DF2 made the structures and vibrations, from starts that learned potentials proposed, and r²SCAN+rVV10, optB88-vdW and RPBE are single points on those structures. optB88-vdW is close kin to rev-vdW-DF2, so their agreement shows little, and RPBE has no dispersion, so it binds large fragments too weakly. A star marks what is adsorbed. Each fragment is alone in its cell on a clean face, where a film that grows is crowded and rough. Energies are electronic, with no zero-point energy unless they say so. The slab is Pt76, with its lowest 38 atoms held, in a cell of 1.29 nm² by 25 Å, with a dipole correction. Its k-mesh is 2×2 shifted for structures and 3×3 shifted for energies, which are extrapolated from a Gaussian smearing of 0.2 eV. Each energy had a search for lower electronic states. rev-vdW-DF2's also tested for a magnet, and the other methods have spin only where it found one. Free molecules and solids were relaxed in rev-vdW-DF2 too, in cells and meshes of their own, and each method has one cutoff for them and the slab. Atoms count as bonded within 1.22 times the sum of their covalent radii plus 0.1 Å, and hollows of different stacking aren't told apart. Wavenumbers are with the slab held still, so by the reduced mass the stretch of a bond to one of its atoms is too low, by up to about half where that atom is much the lighter.", "search": "The learned potential PET-MAD relaxed 112 starts, which were made by docking it at random sites. It then tried 96 changes to the lowest. Another learned potential relaxed 144 more starts. DFT relaxed 5 of the proposed structures.", "known_errors": ["Against 9 binding energies of H, O and small molecules on Ru, Rh and Ir, derived from measurements, the mean absolute error was 0.33 eV (29% of the mean size) in rev-vdW-DF2, 0.49 (43%) in r²SCAN+rVV10, 0.33 (29%) in optB88-vdW and 0.29 (25%) in RPBE. In rev-vdW-DF2, all of them were too strong. RPBE's error is mostly that of NH₃ and two alkanes, which it binds too weakly or not at all. In rev-vdW-DF2, 7 differences between them of over 0.2 eV (0.61 on average) were 25% off, and 100% had the right sign. So rev-vdW-DF2 missed our pass mark (0.2 eV and 25%, with differences under 50% off and 85% right in sign). Trends between faces are barely tested. No measured case had a halogen, a precursor or a large ligand, or was on Mo or a compound.", "In all 26 whole reactions that were checked against tabulated enthalpies (of metal halides, carbonyls and RuO₄), all four methods put the way from the gaseous precursor to the film too far uphill, by a mean 1.6 to 1.9 eV a molecule (47% to 57% of the mean size). Their spread doesn't show this error, and how it's shared among the steps is unknown.", "A random 75 early fragments were searched again, about three times as hard and from another seed. In rev-vdW-DF2 that found a state over 0.1 eV lower (3% of a mean formation energy) in 6 of them, by at most 0.8 eV. The larger ones among them had had about 50 to 65 starts on PET-MAD, where later ones have 112."], "formation_energy_eV": {"reaction": "Pt(solid) + 5 CH4(g) → Pt(Cp)* + 7.5 H2(g)", "rev-vdW-DF2": 5.04, "r²SCAN+rVV10": 5.57, "optB88-vdW": 5.03, "RPBE": 6.15, "range": "1.12 eV, 21% of their mean size (0.54 eV without RPBE)", "signs": "agree"}, "in_rev-vdW-DF2": {"bonded": "Pt to 3 Pt", "bonds_to_the_slab_Å": {"Pt1–Pt(s)": [2.58, 2.58, 2.58]}, "own_bonds_Å": {"Pt1–C2": 2.26, "Pt1–C4": 2.25, "C2–C4": 1.44, "Pt1–C6": 2.26, "C4–C6": 1.43, "Pt1–C8": 2.25, "C6–C8": 1.44, "Pt1–C10": 2.25, "C2–C10": 1.44, "C8–C10": 1.43}, "bader_charge_e": 0.4, "bader_charges_e": {"Pt1": 0.24, "C2": -0.07, "C4": -0.06, "C6": -0.06, "C8": -0.07, "C10": -0.06}, "work_function_eV": {"clean": 5.95, "with_it": 4.63}, "d_band_centre_of_the_bonded_atoms_when_clean_eV": -2.18, "largest_move_of_a_slab_atom_Å": 0.06, "wavenumbers_cm-1": "40 48 49 90 92 130 257 283 302 526 526 794 797 799 811 819 888 888 986 992 1038 1038 1094 1246 1315 1316 1396 1400 3145 3146 3157 3158 3166", "poses_and_their_eV_above_it_on_the_structures_mesh": [["Pt to 3 Pt", 0.0], ["Pt to 3 Pt", 0.06], ["Pt to 3 Pt; C to 1 Pt (×2)", 0.19], ["Pt to 3 Pt; C to 1 Pt (×2)", 0.26]], "structure_Å": "Pt1 0.00 0.00 2.02; C2 -1.20 -0.24 3.91; H3 -2.27 -0.46 3.89; C4 -0.14 -1.21 3.91; H5 -0.26 -2.29 3.88; C6 1.11 -0.51 3.92; H7 2.09 -0.95 3.89; C8 0.82 0.91 3.91; H9 1.55 1.71 3.89; C10 -0.61 1.06 3.91; H11 -1.14 2.01 3.87; Pt(s) 1.65 0.18 0.04; Pt(s) -0.66 -1.53 0.04; Pt(s) -0.99 1.33 0.04"}, "run_times": ["a search for a fragment's poses with the learned potential PET-MAD (87 atoms): 696 s on 16 vCPUs (Intel Xeon).", "relaxations with a learned potential, and not DFT (87 atoms): 26 s on one shared H100.", "rev-vdW-DF2 relaxation of a slab, 6 runs (76 to 87 atoms): 85 to 1,648 s each on 16 vCPUs (AMD EPYC, Intel Xeon).", "rev-vdW-DF2 single point on a slab, with a search for lower electronic states, 3 runs (76 to 87 atoms): 26 to 646 s each on 16 vCPUs (AMD EPYC, Intel Xeon).", "r²SCAN+rVV10 single point on a slab, with a search for lower electronic states, 2 runs (76 to 87 atoms): 201 to 442 s each on 16 vCPUs (AMD EPYC).", "optB88-vdW single point on a slab, with a search for lower electronic states, 2 runs (76 to 87 atoms): 106 to 169 s each on 16 vCPUs (AMD EPYC, Intel Xeon).", "RPBE single point on a slab, with a search for lower electronic states, 2 runs (76 to 87 atoms): 88 to 99 s each on 16 vCPUs (Intel Xeon).", "rev-vdW-DF2 force constants of an adsorbate by finite differences in the DFT code, 2 runs (87 atoms): 888 to 1,478 s each on 16 vCPUs (AMD EPYC, Intel Xeon)."]}